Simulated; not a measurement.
{"material": "amorphous SiO₂/largely crystalline HfO₂ with an oxide layer of 50% Ba and 50% Tl, at 10.9×10¹⁴ cations/cm²", "family": "thinner and thicker dipole layers between amorphous silica and largely crystalline hafnia", "design": {"dopant": "Tl", "codopant": "Ba", "share": 50, "cations": 12}, "added_cations_1e14_per_cm2": {"Ba": 5.44, "Tl": 5.44}, "method": "Learned potentials made this structure. NEP89 quenched the two films, and PET-MAD relaxed them, and then, with every mass set to 25 u, melted the middle of the stack at 5000 K, held it at 3200 K for 4.5 ps, cooled it to 1400 K in 9 ps and then to 100 K, and relaxed it. r²SCAN at 500 eV (PAW, Γ point, dipole correction) then relaxed it for up to 12 steps, towards 0.12 eV/Å. Atoms tagged 0 stayed where the potentials put them, and those tagged 2 moved as one body. The undoped stacks' and crystalline oxides' values were calculated beforehand in the DFT code, with the same PAW files. A threshold shift is the vacuum step of a blank, which is the same stack with a layer of HfO₂, less this stack's. The blank's layer has as many cations as this one. What HSE06 adds to the blank is taken from a blank with eight. No cell was tested for whether bonds still join the silica to the hafnia.", "check_against_measurements": "At this dose the method failed its check. With La, Al and Y, mean shifts from the blank were 0.37 V off, where predicting no shift gives 0.29, though the three came out in the measured order. From the stack with no layer, which wasn't the check's zero, they were 0.20 V off. The measured values were interpolated or scaled from other doses, and the other elements and quantities are unchecked at this one. No measured shift was compared for Ba. No measured shift was compared for Tl.", "limits": "There is no silicon channel, gate metal or fixed charge, and the layer was put at the interface by hand. The potentials have no explicit long-range electrostatics. PET-MAD's energies favour large dipoles more than r²SCAN's do, so it probably exaggerates differences between layers. The slab's free faces can set its gap. The melt's height is fixed by an assumed volume for each oxide, which the added thickness mostly repeats.", "note": "This is one small glass. Its step scatters from glass to glass by 0.6 to 1.2 V, depending on the layer, so only the mean of many is a prediction. A state's shares are as the DFT code divides it among the atoms, and another division would give other shares.", "zero_of_the_shifts": "The blank only adds HfO₂ to HfO₂, which should shift nothing, yet its vacuum step lies 0.41 ± 0.05 V from that of the stack with no layer, for an unknown cause. So the zero of these shifts is unsure by about that much, and those from the blank were mostly more negative than the measured ones.", "threshold_shift_of_all_cells_V": {"mean": -1.543, "standard_error": 0.081, "cells": 124, "mean_from_the_stack_with_no_layer": -1.138}, "r2SCAN": {"vacuum_step_hafnia_less_silica_eV": -1.191, "slab_gap_eV": 3.154, "highest_filled_state_shares": {"O": 0.57, "Si": 0.02, "Hf": 0.01, "Ba": 0.01, "Tl": 0.39}, "lowest_empty_state_shares": {"O": 0.34, "Si": 0.0, "Hf": 0.05, "Ba": 0.11, "Tl": 0.49}, "threshold_shift_V": -0.523, "largest_force_left_eV_per_angstrom": 0.058, "dopants": {"Ba": {"effective_coordination_number": 5.4, "oxygen_bond_angstrom": 2.682, "share_of_its_oxygens_on_Si": 0.45, "share_of_its_oxygens_on_Hf": 0.59}, "Tl": {"effective_coordination_number": 3.53, "oxygen_bond_angstrom": 2.576, "share_of_its_oxygens_on_Si": 0.53, "share_of_its_oxygens_on_Hf": 0.47}}, "Si_O_Si_bridges": 43, "oxygens_on_one_Si": 10, "O_O_bonds": 0}, "structure_from_the_learned_potentials": {"cell_angstrom": [10.5, 10.5, 31.0], "elements": "O Si Si O O Si Si O O Si O O O O O O Si Si O O O O O Si O O O O O Si O O Si Si Si O O O O O Si O Si O O Si O Si O O O O O O Si Si Si O Si O Si O O O O O Si Si Si O O O O O O O Hf O O Hf Hf O Hf O Hf O O Hf O O O Hf O O Hf O Hf O O Hf O O O O Hf O O O Hf Hf O O O Hf O Hf O Hf O O O Hf O Hf O Hf O O O Hf O O Hf O O Hf O Hf O O O Hf O O Ba Ba Tl Tl O O O Tl O O O Tl Tl O Ba Ba Tl Ba O Ba O", "tags": "011101101001001000001100111100000101100011010011010001100011010011011000122121121211212112122221111211222212211222212111211221121211122122112122111111111111111111111", "positions_angstrom": [[3.617, 1.126, 7.482], [1.343, 1.316, 10.87], [5.674, 8.165, 14.579], [8.008, 0.868, 10.267], [2.63, 7.328, 5.655], [8.988, 4.408, 12.101], [3.869, 3.566, 15.25], [6.095, 4.151, 5.892], [6.64, 7.22, 13.547], [1.507, 3.139, 6.278], [9.418, 0.23, 6.109], [9.702, 4.111, 13.478], [2.141, 4.634, 6.039], [0.182, 6.115, 6.101], [6.133, 2.796, 10.25], [10.441, 2.784, 5.945], [6.279, 2.517, 6.082], [1.749, 6.162, 6.431], [7.219, 9.412, 6.96], [8.988, 1.961, 8.032], [5.278, 7.824, 16.162], [6.258, 9.64, 14.501], [2.459, 2.173, 5.381], [8.832, 9.543, 7.061], [8.644, 3.168, 11.127], [4.41, 8.643, 11.154], [7.948, 7.194, 11.0], [4.222, 7.96, 13.796], [9.32, 8.074, 6.665], [2.61, 7.685, 8.75], [4.846, 8.746, 6.422], [6.202, 2.205, 7.681], [6.778, 5.261, 6.882], [6.9, 6.521, 12.081], [9.443, 6.507, 7.037], [0.097, 1.484, 9.873], [6.893, 1.748, 12.559], [1.699, 2.822, 7.873], [9.465, 6.393, 8.668], [7.808, 2.2, 5.63], [1.139, 8.711, 11.262], [5.608, 6.433, 11.09], [3.26, 8.761, 6.198], [2.047, 8.178, 12.511], [5.09, 1.649, 5.366], [9.194, 1.832, 6.407], [2.727, 1.544, 9.936], [3.588, 8.86, 12.579], [9.324, 9.931, 8.56], [9.81, 5.407, 11.091], [3.969, 6.852, 9.064], [2.619, 8.9, 7.676], [6.53, 4.688, 8.382], [1.031, 10.298, 11.422], [7.412, 2.134, 11.11], [3.077, 2.262, 8.509], [6.088, 8.315, 7.328], [6.265, 6.781, 6.838], [9.367, 6.748, 10.304], [1.548, 2.286, 12.103], [3.602, 1.123, 5.851], [5.381, 3.43, 15.963], [8.343, 5.433, 6.538], [1.749, 6.509, 8.038], [3.515, 6.7, 18.403], [2.032, 8.404, 9.996], [5.746, 3.326, 8.759], [9.25, 0.92, 9.227], [5.043, 7.584, 10.083], [5.972, 8.356, 8.961], [3.092, 10.142, 5.348], [4.138, 3.494, 8.609], [7.865, 1.095, 19.638], [0.272, 7.926, 23.628], [0.321, 9.677, 25.583], [7.966, 1.419, 16.265], [1.687, 9.676, 24.108], [1.494, 9.68, 22.053], [9.191, 9.604, 18.468], [6.936, 2.669, 24.127], [0.035, 8.254, 21.537], [5.525, 0.924, 23.638], [4.685, 8.436, 18.325], [4.371, 3.13, 20.561], [9.528, 4.42, 25.219], [3.971, 8.456, 20.356], [8.38, 9.673, 25.649], [0.574, 4.308, 21.44], [1.708, 4.839, 19.853], [8.047, 4.419, 23.84], [8.42, 6.055, 17.909], [6.936, 6.17, 24.126], [3.123, 9.674, 25.643], [8.382, 6.173, 25.648], [1.687, 2.675, 24.106], [9.45, 10.015, 21.346], [7.737, 9.562, 19.98], [3.939, 4.229, 13.783], [3.096, 9.531, 17.802], [6.939, 9.671, 24.122], [6.546, 9.449, 21.724], [0.425, 0.646, 17.119], [5.566, 2.669, 25.599], [5.52, 4.418, 23.64], [1.686, 6.176, 24.108], [2.802, 7.926, 23.824], [9.323, 4.888, 20.59], [8.05, 7.921, 23.835], [9.526, 7.922, 25.218], [5.5, 4.321, 21.539], [6.755, 6.14, 21.964], [5.522, 7.914, 23.64], [8.38, 2.669, 25.652], [9.528, 0.922, 25.217], [5.567, 6.167, 25.599], [2.59, 6.645, 20.198], [0.27, 4.424, 23.627], [0.438, 0.911, 21.463], [2.952, 4.467, 16.252], [8.823, 7.752, 20.588], [0.323, 2.675, 25.584], [1.033, 9.451, 18.176], [6.873, 2.831, 21.964], [4.269, 4.423, 25.221], [5.565, 9.671, 25.59], [5.48, 7.69, 21.507], [1.23, 6.311, 21.937], [2.804, 0.923, 23.822], [6.06, 9.862, 18.678], [4.269, 7.922, 25.221], [4.179, 5.997, 21.322], [9.241, 2.967, 18.504], [8.186, 2.964, 20.33], [2.8, 4.428, 23.825], [0.322, 6.173, 25.585], [9.082, 1.104, 17.794], [0.275, 0.929, 23.626], [4.27, 0.922, 25.219], [0.678, 8.072, 16.865], [1.183, 0.562, 19.694], [8.053, 0.921, 23.832], [7.936, 6.144, 19.758], [3.124, 2.674, 25.635], [3.123, 6.176, 25.64], [4.589, 4.394, 18.239], [4.212, 0.75, 21.243], [1.407, 0.764, 14.314], [8.306, 10.382, 13.503], [1.109, 8.051, 19.83], [9.766, 2.578, 21.435], [6.346, 7.5, 19.618], [1.689, 4.72, 12.674], [3.499, 10.376, 12.968], [10.274, 7.956, 10.918], [1.679, 2.622, 21.989], [8.788, 7.987, 16.415], [0.134, 4.897, 17.707], [3.371, 2.002, 15.162], [5.413, 0.722, 16.262], [4.307, 2.136, 12.345], [2.158, 2.068, 17.929], [7.819, 3.846, 15.275], [7.5, 5.068, 12.471], [2.566, 6.888, 15.655], [6.743, 4.435, 19.843]]}, "structure_after_r2SCAN": {"cell_angstrom": [10.5, 10.5, 31.0], "elements": "O Si Si O O Si Si O O Si O O O O O O Si Si O O O O O Si O O O O O Si O O Si Si Si O O O O O Si O Si O O Si O Si O O O O O O Si Si Si O Si O Si O O O O O Si Si Si O O O O O O O Hf O O Hf Hf O Hf O Hf O O Hf O O O Hf O O Hf O Hf O O Hf O O O O Hf O O O Hf Hf O O O Hf O Hf O Hf O O O Hf O Hf O Hf O O O Hf O O Hf O O Hf O Hf O O O Hf O O Ba Ba Tl Tl O O O Tl O O O Tl Tl O Ba Ba Tl Ba O Ba O", "tags": "011101101001001000001100111100000101100011010011010001100011010011011000122121121211212112122221111211222212211222212111211221121211122122112122111111111111111111111", "positions_angstrom": [[3.617, 1.126, 7.482], [1.35, 1.301, 10.84], [5.887, 8.14, 14.377], [7.979, 0.845, 10.236], [2.63, 7.328, 5.655], [9.03, 4.35, 12.034], [4.058, 3.567, 15.026], [6.095, 4.151, 5.892], [6.803, 7.115, 13.45], [1.507, 3.139, 6.278], [9.418, 0.23, 6.109], [9.747, 4.097, 13.42], [2.141, 4.634, 6.039], [0.182, 6.115, 6.101], [6.168, 2.809, 10.234], [10.441, 2.784, 5.945], [6.279, 2.517, 6.082], [1.749, 6.162, 6.431], [7.219, 9.412, 6.96], [8.988, 1.961, 8.032], [5.554, 7.811, 15.962], [6.456, 9.602, 14.218], [2.459, 2.173, 5.381], [8.832, 9.543, 7.061], [8.719, 3.092, 11.074], [4.433, 8.683, 11.078], [7.969, 7.135, 10.897], [4.412, 7.952, 13.645], [9.32, 8.074, 6.665], [2.61, 7.685, 8.75], [4.846, 8.746, 6.422], [6.202, 2.205, 7.681], [6.778, 5.261, 6.882], [6.953, 6.438, 11.975], [9.443, 6.507, 7.037], [0.105, 1.428, 9.85], [6.908, 1.756, 12.537], [1.699, 2.822, 7.873], [9.465, 6.393, 8.668], [7.808, 2.2, 5.63], [1.174, 8.696, 11.29], [5.612, 6.419, 11.055], [3.26, 8.761, 6.198], [2.141, 8.181, 12.503], [5.09, 1.649, 5.366], [9.194, 1.832, 6.407], [2.735, 1.516, 9.913], [3.676, 8.883, 12.524], [9.324, 9.931, 8.56], [9.864, 5.362, 11.045], [3.969, 6.852, 9.064], [2.619, 8.9, 7.676], [6.53, 4.688, 8.382], [1.09, 10.29, 11.434], [7.432, 2.121, 11.092], [3.077, 2.262, 8.509], [6.088, 8.315, 7.328], [6.265, 6.781, 6.838], [9.423, 6.726, 10.296], [1.541, 2.323, 12.03], [3.602, 1.123, 5.851], [5.564, 3.435, 15.736], [8.343, 5.433, 6.538], [1.749, 6.509, 8.038], [3.799, 6.638, 18.054], [2.003, 8.385, 9.986], [5.746, 3.326, 8.759], [9.235, 0.911, 9.222], [5.053, 7.578, 10.064], [5.972, 8.356, 8.961], [3.092, 10.142, 5.348], [4.138, 3.494, 8.609], [8.213, 0.964, 19.242], [0.62, 7.78, 23.219], [0.668, 9.531, 25.174], [8.194, 1.239, 15.848], [2.034, 9.529, 23.699], [1.813, 9.534, 21.651], [9.462, 9.449, 18.063], [7.283, 2.522, 23.718], [0.338, 8.123, 21.145], [5.872, 0.777, 23.229], [4.971, 8.372, 17.975], [4.716, 2.95, 20.245], [9.875, 4.273, 24.81], [4.275, 8.322, 20.052], [8.727, 9.527, 25.239], [0.922, 4.172, 21.01], [2.107, 4.712, 19.473], [8.394, 4.272, 23.431], [8.66, 5.945, 17.437], [7.283, 6.023, 23.717], [3.47, 9.527, 25.234], [8.729, 6.027, 25.239], [2.034, 2.528, 23.696], [9.773, 9.881, 20.943], [8.047, 9.433, 19.606], [4.079, 4.342, 13.617], [3.36, 9.447, 17.449], [7.286, 9.524, 23.713], [6.901, 9.299, 21.364], [0.697, 0.54, 16.802], [5.913, 2.523, 25.19], [5.867, 4.272, 23.231], [2.033, 6.029, 23.699], [3.149, 7.78, 23.415], [9.691, 4.762, 20.079], [8.397, 7.774, 23.426], [9.873, 7.775, 24.809], [5.867, 4.17, 21.15], [7.116, 5.996, 21.56], [5.869, 7.768, 23.23], [8.728, 2.522, 25.243], [9.875, 0.776, 24.808], [5.914, 6.021, 25.19], [2.927, 6.57, 19.861], [0.617, 4.278, 23.218], [0.763, 0.776, 21.07], [3.087, 4.35, 16.076], [9.147, 7.612, 20.175], [0.67, 2.528, 25.175], [1.297, 9.31, 17.82], [7.271, 2.719, 21.548], [4.616, 4.276, 24.811], [5.912, 9.525, 25.18], [5.835, 7.536, 21.114], [1.568, 6.176, 21.539], [3.151, 0.777, 23.413], [6.28, 9.83, 18.412], [4.616, 7.776, 24.811], [4.548, 5.842, 20.902], [9.379, 2.872, 17.946], [8.515, 2.856, 19.863], [3.147, 4.281, 23.415], [0.669, 6.027, 25.176], [9.315, 0.949, 17.372], [0.622, 0.782, 23.217], [4.617, 0.775, 24.81], [0.962, 7.958, 16.486], [1.525, 0.411, 19.324], [8.4, 0.775, 23.423], [8.258, 6.024, 19.302], [3.47, 2.528, 25.226], [3.47, 6.03, 25.231], [4.741, 4.282, 18.02], [4.532, 0.555, 20.846], [1.499, 0.774, 14.181], [8.52, 10.498, 13.401], [1.404, 7.922, 19.443], [10.128, 2.456, 20.908], [6.681, 7.423, 19.217], [1.701, 4.709, 12.557], [3.594, 10.384, 12.951], [10.305, 7.914, 11.003], [2.005, 2.483, 21.585], [9.113, 7.891, 15.945], [0.51, 4.782, 17.346], [3.596, 2.01, 14.837], [5.599, 0.703, 15.908], [4.339, 2.17, 12.216], [2.526, 1.835, 17.606], [8.061, 3.908, 15.387], [7.524, 4.972, 12.322], [2.853, 6.76, 15.383], [7.053, 4.325, 19.414]]}, "run_times": ["melt and quench of 2 cells with the learned potential PET-MAD, 64 runs (165 atoms): 3,746 to 5,618 s each on 4 vCPUs (AMD EPYC).", "r²SCAN relaxation, 124 runs (165 atoms): 135 to 843 s each on 16 vCPUs (AMD EPYC, Intel Xeon).", "HSE06 single point, 4 runs (165 atoms): 507 to 550 s each on 16 vCPUs (AMD EPYC)."]}